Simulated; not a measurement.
{"material": "amorphous Ta₆₇Ge₂₄Ba₉ oxide", "family": "optical oxide films and glasses", "design": {"base": "Ta", "second": "Ge", "second_percent": 24, "third": "Ba", "third_percent": 9, "fourth": null, "fourth_percent": 0}, "nominal_atomic_percent": {"Ba": 2.77, "Ge": 7.4, "O": 69.18, "Ta": 20.65}, "method": "One cell of this glass, which learned potentials quenched from the melt and DFT then relaxed. One cell's values scatter about the glass's. Springs kept the hot anions from pairing. So fast a quench leaves more disorder than a real glass has, and the composition may really crystallise or unmix. VASP then calculated the cells in r²SCAN+rVV10 at one k-point, without spin. A cell counts as relaxed if no force is over 0.15 eV/Å. A learned potential proposes how the ions follow a strain or a field, and directions in which it slides are pinned. That can leave one cell's modulus a fifth too high. The moduli are Voigt's averages, an upper bound. Neighbours are counted within 1.32 times the cation's usual distance to its three nearest anions, and their means are over the cations. The mean bond length averages each kind of bond's median. The formation energy is from the elements' crystals and molecules, whose runs had their own cutoff and k-meshes, with no correction. The electrons' responses are plain r²SCAN's. The spectrum is of independent electrons on a finer mesh, with the empty bands raised by HSE06's shift. Tauc's line is fitted where α is 30,000 to 200,000 per cm, and no gap is given where it ends well below the cells' lowest transitions. The index is at 633 nm, from ε∞ in a finite field, with that spectrum's dispersion.", "check_against_measurements": {"summary": "Against measurements on dense films and bulk glasses of oxides and oxynitrides, this method's mean error, and its root-mean-square error in a change, were: density 1% low and 5% (45 cases); Young's modulus 18% low and 21% (29 cases); index 1% high and 3% (34 cases); dielectric constant κ 3% low and 37% (76 cases); Tauc gap 13% low and 23% (31 cases, and 1 with no value). Over amorphous materials of all sorts, they were 1% high and 2% for 50 bond lengths, and 1% high and 13% for 53 coordination numbers. No formation energy or thermal conductivity was compared.", "properties": {"density": {"bar": "met", "least_change_taken_as_resolved": "12%"}, "Young's modulus": {"bar": "missed, with an error in a change of 21% (23% among films), against a bar of 11% and 64% for predicting no change", "least_change_taken_as_resolved": "26%"}, "refractive index": {"bar": "missed, with an error in a change of 4.1% among films, against a bar of 3.5% and 19% for predicting no change", "least_change_taken_as_resolved": "7%"}, "dielectric constant κ": {"bar": "missed, with an error in a change of 37% (45% among films), against a bar of 15% and 90% for predicting no change", "least_change_taken_as_resolved": "57%"}, "Tauc gap": {"bar": "missed, with an error in a change of 23%, against a bar of 9% and 39% for predicting no change", "least_change_taken_as_resolved": "26%"}, "mean bond length": {"bar": "missed, with an error in a change of 2.7% among films, against a bar of 2% and 22% for predicting no change", "least_change_taken_as_resolved": "4%"}, "mean coordination number": {"bar": "missed, with an error in a change of 13% (15% among films), against a bar of 10% and 69% for predicting no change", "least_change_taken_as_resolved": "17%"}}}, "atoms_in_the_cell": {"Ba": 2, "Ge": 8, "O": 68, "Ta": 20}, "density_g_per_cm3": 6.673, "youngs_modulus_gpa": 91.93, "mean_coordination": 5.533, "mean_bond_length_angstrom": 2.021, "formation_energy_ev_per_atom": -2.76, "static_dielectric_constant": 16.895, "refractive_index": 1.998, "tauc_gap_ev": 4.897, "bulk_modulus_gpa": 75.329, "shear_modulus_gpa": 35.45, "electronic_dielectric_constant": 3.847, "hse06_gap_between_levels_at_gamma_ev": 4.905, "failures": [], "structure_from_the_learned_potential": {"cubic_cell_side_angstrom": 11.157, "positions_angstrom": {"Ba": [[9.029, 6.483, 5.749], [9.682, 3.152, 2.583]], "Ge": [[2.647, 4.193, 1.879], [10.283, 7.61, 1.625], [10.242, 4.692, 9.017], [2.99, 10.709, 10.912], [3.213, 8.329, 9.146], [6.017, 8.023, 5.339], [4.007, 2.14, 5.517], [9.449, 10.02, 7.686]], "O": [[4.901, 3.276, 4.551], [6.707, 1.762, 6.99], [0.166, 7.207, 5.665], [10.317, 6.386, 8.594], [11.133, 3.848, 7.786], [6.443, 1.51, 1.051], [2.88, 5.562, 0.831], [3.72, 2.655, 7.193], [4.697, 5.673, 2.852], [2.562, 1.894, 4.581], [0.762, 1.349, 6.402], [8.666, 8.816, 8.698], [9.018, 6.683, 2.469], [6.429, 10.17, 7.604], [2.286, 1.11, 11.083], [11.022, 9.12, 7.677], [7.152, 6.772, 9.489], [6.312, 9.457, 10.234], [3.976, 7.749, 10.679], [2.203, 10.42, 5.894], [7.87, 0.745, 4.655], [10.71, 3.912, 10.496], [5.404, 5.256, 11.12], [10.755, 1.085, 4.02], [1.958, 10.631, 3.174], [2.316, 5.76, 5.795], [4.89, 0.65, 5.512], [1.903, 8.204, 4.347], [7.401, 4.331, 5.375], [10.539, 7.032, 11.148], [8.8, 8.734, 1.055], [2.241, 4.789, 3.449], [4.558, 10.912, 0.456], [1.221, 3.286, 1.424], [6.061, 4.226, 8.157], [2.43, 8.008, 7.373], [6.226, 7.278, 1.413], [7.559, 3.904, 11.092], [3.478, 8.019, 2.205], [10.75, 5.037, 4.222], [0.689, 7.048, 2.494], [10.745, 1.196, 0.577], [8.678, 8.993, 3.826], [2.068, 9.582, 0.679], [0.461, 1.599, 9.194], [1.558, 7.761, 9.653], [6.731, 3.959, 2.553], [9.125, 0.015, 2.394], [4.75, 7.873, 8.256], [6.926, 7.653, 6.794], [10.671, 9.697, 10.379], [5.101, 2.951, 10.157], [9.199, 2.678, 6.577], [6.252, 9.659, 4.838], [4.315, 7.928, 5.534], [11.025, 10.032, 5.095], [11.008, 9.263, 1.934], [9.553, 0.515, 8.145], [8.235, 11.123, 10.981], [6.658, 9.811, 2.054], [8.619, 10.159, 6.161], [4.108, 3.218, 1.658], [5.11, 5.536, 5.811], [8.489, 4.384, 8.56], [6.76, 6.951, 4.094], [3.121, 10.086, 9.275], [2.35, 3.41, 9.783], [3.702, 5.401, 8.347]], "Ta": [[4.357, 6.773, 1.054], [0.918, 2.396, 10.843], [6.632, 8.526, 8.624], [10.914, 7.988, 9.563], [6.759, 4.989, 9.785], [3.741, 6.474, 6.685], [10.737, 1.965, 7.582], [9.827, 10.681, 0.673], [5.783, 4.858, 4.067], [5.868, 3.266, 0.928], [6.618, 11.155, 5.964], [1.072, 6.08, 4.242], [3.9, 3.593, 8.829], [9.337, 10.729, 4.245], [7.584, 8.069, 2.425], [6.422, 10.761, 0.519], [1.304, 0.484, 4.681], [1.197, 8.817, 6.08], [7.532, 3.391, 6.98], [1.814, 8.906, 2.447]]}}, "structure_relaxed_by_dft": {"cubic_cell_side_angstrom": 11.145, "positions_angstrom": {"Ba": [[9.041, 6.404, 5.919], [9.682, 3.232, 2.446]], "Ge": [[2.67, 4.19, 1.891], [10.223, 7.631, 1.611], [10.2, 4.629, 9.035], [2.99, 10.662, 10.916], [3.178, 8.318, 9.12], [6.009, 7.983, 5.345], [4.011, 2.11, 5.486], [9.423, 10.016, 7.722]], "O": [[4.943, 3.249, 4.561], [6.641, 1.708, 6.965], [0.122, 7.246, 5.623], [10.245, 6.326, 8.595], [11.11, 3.821, 7.788], [6.388, 1.539, 0.968], [2.899, 5.549, 0.825], [3.703, 2.639, 7.152], [4.756, 5.637, 2.831], [2.547, 1.934, 4.553], [0.707, 1.307, 6.366], [8.648, 8.739, 8.666], [8.956, 6.706, 2.456], [6.413, 10.088, 7.552], [2.35, 1.098, 0.002], [10.995, 9.106, 7.661], [7.024, 6.676, 9.445], [6.326, 9.45, 10.201], [3.962, 7.725, 10.644], [2.212, 10.438, 5.842], [7.785, 0.751, 4.598], [10.693, 3.846, 10.509], [5.525, 5.272, 0.158], [10.735, 1.144, 3.975], [1.928, 10.636, 3.119], [2.261, 5.778, 5.812], [4.84, 0.588, 5.463], [1.895, 8.217, 4.339], [7.425, 4.308, 5.366], [10.513, 6.999, 11.14], [8.773, 8.752, 1.065], [2.26, 4.841, 3.445], [4.556, 10.801, 0.49], [1.244, 3.281, 1.426], [6.05, 4.221, 8.035], [2.404, 8.029, 7.335], [6.162, 7.43, 1.491], [7.604, 3.854, 11.097], [3.45, 7.983, 2.216], [10.713, 5.031, 4.215], [0.647, 7.059, 2.489], [10.773, 1.177, 0.533], [8.729, 9.046, 3.84], [2.037, 9.521, 0.643], [0.623, 1.569, 9.159], [1.533, 7.709, 9.6], [6.828, 3.92, 2.621], [9.128, 0.081, 2.363], [4.71, 7.857, 8.22], [6.914, 7.602, 6.795], [10.637, 9.648, 10.354], [5.223, 3.206, 10.093], [9.178, 2.585, 6.629], [6.302, 9.593, 4.779], [4.294, 7.935, 5.5], [11.01, 10.068, 5.074], [10.981, 9.28, 1.913], [9.588, 0.487, 8.302], [8.237, 11.127, 10.935], [6.719, 9.905, 2.083], [8.636, 10.312, 6.189], [4.127, 3.202, 1.679], [5.078, 5.547, 5.792], [8.442, 4.308, 8.573], [6.789, 6.908, 4.119], [3.104, 10.08, 9.26], [2.413, 3.39, 9.803], [3.672, 5.422, 8.338]], "Ta": [[4.372, 6.776, 1.054], [0.969, 2.356, 10.838], [6.598, 8.453, 8.631], [10.869, 7.948, 9.54], [6.705, 4.853, 9.774], [3.703, 6.508, 6.67], [10.743, 1.911, 7.618], [9.813, 10.667, 0.661], [5.811, 4.863, 4.108], [5.916, 3.342, 1.038], [6.582, 11.11, 5.94], [1.037, 6.091, 4.235], [3.897, 3.621, 8.763], [9.326, 10.817, 4.23], [7.564, 8.137, 2.509], [6.429, 10.774, 0.51], [1.299, 0.505, 4.626], [1.164, 8.857, 6.047], [7.503, 3.33, 6.956], [1.789, 8.88, 2.432]]}}, "run_times": ["melt and quench on the learned potential PET-MAD-S 1.6 (with VASP's single points, to correct its pressure), 6 runs (97 to 98 atoms): 8,756 to 29,321 s each on 4 vCPUs (AMD EPYC).", "r²SCAN+rVV10 relaxation in VASP, 6 runs (97 to 98 atoms): 727 to 3,595 s each on 16 vCPUs (AMD EPYC, Intel Xeon).", "r²SCAN response to a field in VASP, 4 runs (97 to 98 atoms): 1,197 to 3,396 s each on 16 vCPUs (AMD EPYC, Intel Xeon).", "r²SCAN+rVV10 force constants in VASP, 4 runs (97 to 98 atoms): 986 to 1,410 s each on 16 vCPUs (AMD EPYC, Intel Xeon).", "r²SCAN+rVV10 elastic constants in VASP, 6 runs (97 to 98 atoms): 1,627 to 2,640 s each on 16 vCPUs (AMD EPYC, Intel Xeon).", "HSE06 levels in VASP, 4 runs (97 to 98 atoms): 309 to 642 s each on 16 vCPUs (AMD EPYC, Intel Xeon).", "r²SCAN optical spectrum in VASP, 4 runs (97 to 98 atoms): 525 to 1,104 s each on 16 vCPUs (AMD EPYC, Intel Xeon)."]}